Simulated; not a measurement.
{"formula": "MoPt2Au", "space_group": "P4/mmm", "property": "Mössbauer parameters", "of": {"nucleus": "197Au"}, "method": {"name": "r²SCAN", "program": "dft", "known_error": "Those of linear gold(I) were 11 to 38% too small, and those of square-planar gold(III) up to 1.9 mm/s off, most of all where the measured one is near zero."}, "notes": ["Spin–orbit coupling is left out, which can move the gradients at and beside Pt and Au. In our tests it moved some heavy elements' by next to nothing, and Bi's in Bi₂Se₃ by over half."], "values": {"sites": {"Au": {"isomer_shift_mm_per_s": null, "quadrupole_splitting_mm_per_s": 1.05, "Vzz_1e21_V_per_m2": 9.93, "asymmetry": 0, "Vzz_axis": "along c"}}}, "structure": {"cell": {"a": 2.799, "c": 8.066}, "sites": [["Mo", "1a", 0, 0, 0], ["Pt", "2h", 0.5, 0.5, 0.2316], ["Au", "1b", 0, 0, 0.5]], "relaxed_in": "r²SCAN", "starting_structure": "a calculated one from the Alexandria database"}, "ground_state": {"method": "r²SCAN", "program": "dft", "energy_above_hull_meV_per_atom": 51, "magnetic_order": "none"}, "notes_on_the_results": {"notes": ["The parameters are for atoms at rest. Velocities are for the γ ray of 77.3 keV. The splitting has the sign of eQVzz, for the ground level's tabulated quadrupole moment Q of +547 mb (Stone, IAEA, INDC(NDS)-0833, 2021).", "At Au the isomer shift comes out as +0.16 mm/s.", "By Löwdin's projections in the DFT code, Au's d orbitals hold 9.72 electrons, and dxy + dx²−y² − (dxz + dyz)/2 − dz² is +0.02, with z along the axis of Vzz. These counts move charge from anions to cations, so they compare only between sites with like neighbours, and to about 0.03 electron. A positive imbalance makes Vzz more positive, but uneven p orbitals, which aren't counted, often outweigh it.", "The isomer shift is against a source in Pt, from the density at the nucleus by a straight line that is fitted to the measured shifts of 12 sites. It misses those by nearly a fifth of their range, so the shift isn't given as a value."]}, "run_times": {"this_property": ["r²SCAN single point with electric field gradients (4 atoms, 15,680 k-points): 2.2 min on 4 vCPUs (Intel Xeon).", "r²SCAN single point with electric field gradients on a coarser k-mesh as a check (4 atoms, 6,174 k-points): 19 s on 4 vCPUs (Intel Xeon).", "r²SCAN single point (4 atoms, 3,380 k-points): 22 s on 4 vCPUs (AMD EPYC).", "Together these used 12 vCPU-minutes."]}}